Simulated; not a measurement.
{"formula": "La3Au4Ge4", "space_group": "Immm", "property": "orbital make-up of the electronic states", "method": {"name": "r²SCAN, with Löwdin's projections of the states", "program": "our DFT code", "known_error": "In our tests on 61 crystals, our DFT code and VASP agreed within 0.05 eV on a centre and 1 point on a share nine times in ten, but another choice of orbitals often changes a share by 10 to 60% of itself, and typically moves a centre by 0.1 eV, or by 0.3 for an early metal's d and 0.7 for a metal's p."}, "notes": ["Our DFT code projects the states on free atoms' orbitals, made orthogonal by Löwdin's method, and our own script averages over energy, so counts and shares are approximate.", "A shell's centre is the mean energy of the middle 80% of its filled states, over all its element's atoms, and its marks are the means around their 10% and 90% points. Its count includes its share of the bonds, so a formally empty shell has one too.", "Energies are from the Fermi level, and states are counted down to −12 eV, or −17 for La 5d, Ge 4s and Ge 4p. A shell may have gaps between its marks, so its centre is a mean and needn't be a level. Weight in a distant band can pull a mark far out, and the centre too.", "Densities of states are of both spins, and are converged to about 5%, except beside narrow peaks and in dips. Those at the Fermi level are averaged over about 0.1 eV, so beside a steep edge they take in its tail.", "The rest of the states lies in shells that aren't named, such as most elements' outer s, or in no orbital, as between the atoms. Most metals' empty p shells aren't projected on, so their neighbours' counts and shares take in part of that weight.", "The d shell of La is wide enough to take in part of the neighbours' states, so its weight in the filled states and at the Fermi level can be too high.", "The f shell of La is empty in the free atom, so its count is mixed in from other states, and its weight in the filled states and at the Fermi level depends much on the projection.", "These states are calculated without spin–orbit coupling, which would split Au 5d."], "structure": {"cell": {"a": 4.365, "b": 4.431, "c": 25.782}, "sites": [["La", "2a", 0, 0, 0], ["La", "4j", 0.5, 0, 0.35], ["Au", "4i", 0, 0, 0.2512], ["Au", "4j", 0.5, 0, 0.0947], ["Ge", "4i", 0, 0, 0.4515], ["Ge", "4j", 0.5, 0, 0.1924]], "relaxed_in": "r²SCAN", "starting_structure": "a calculated one, made by putting other elements into a structure from the Materials Project or the Crystallography Open Database and relaxing it with the learned potential PET-OMat"}, "values": {"filled_shells": {"La 5d": {"electrons_per_atom": 2.1, "centre_eV": -2.46, "lower_mark_eV": -7.6, "upper_mark_eV": -0.3}, "La 4f": {"electrons_per_atom": 0.2, "centre_eV": -1.94, "lower_mark_eV": -5.7, "upper_mark_eV": -0.2}, "Au 5d": {"electrons_per_atom": 9.5, "centre_eV": -5.12, "lower_mark_eV": -6.2, "upper_mark_eV": -3.5}, "Ge 4s": {"electrons_per_atom": 1.4, "centre_eV": -8.81, "lower_mark_eV": -10.4, "upper_mark_eV": -3.0}, "Ge 4p": {"electrons_per_atom": 3.1, "centre_eV": -2.95, "lower_mark_eV": -6.3, "upper_mark_eV": -0.6}}, "states_at_the_fermi_level_per_eV_per_atom": 0.34, "mean_states_per_eV_per_atom_in_ranges_from_the_fermi_level": {"−1.5 to 0 eV": 0.56, "−0.3 to 0 eV": 0.4, "0 to 0.3 eV": 0.3, "0 to 1.5 eV": 0.35}, "shares_at_the_fermi_level_percent": {"La 5d": 47, "Ge 4p": 26, "Au 5d": 9, "La 4f": 5, "Ge 4s": 2, "the rest": 10}, "states_at_the_fermi_level_per_eV_per_atom_of_its_element": {"La 5d": 0.58, "La 4f": 0.066, "Au 5d": 0.084, "Ge 4s": 0.016, "Ge 4p": 0.24}}, "ground_state": {"method": "r²SCAN", "program": "our DFT code", "energy_above_hull_meV_per_atom": 0, "magnetic_order": "none"}, "notes_on_the_results": {"notes": ["Within 1.5 eV of the Fermi level the density of states, per eV and atom and averaged over about 0.1 eV, is highest (0.69) at the upper end of that range. Within 1.5 eV of the Fermi level it is lowest (0.27) at +0.15 eV."]}, "run_times": {"this_property": ["Our DFT code, r²SCAN single point with density of states (11 atoms, 8×8×8 k-mesh, 15×15×15 k-mesh for the density of states): 73 s on 16 vCPUs (AMD EPYC)."]}}